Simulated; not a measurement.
{"step": "CH3CHCH* → CH3CCH* + H*", "face": "Ni₂Al₃(10-11)", "about": "Part of a network of reactions for the thermal atomic layer deposition of Ni2Al3 on itself. The slab was cut from the crystal at rev-vdW-DF2's lattice (a = 4.023, c = 4.895 Å), and is 8.5 Å thick, with its lowest 56% of atoms held and Al outermost. In rev-vdW-DF2 it had the lowest surface energy of 27 endings of 9 low-index faces that aren't polar, each in its smallest cell, at chemical potentials midway between those of the film's equilibria with its two neighbouring solids. In rev-vdW-DF2's tests of this slab with Cl, CO and an adatom, a finer k-mesh than the energies' moved an energy of adsorption by up to 0.01 eV (0.9%), a wider cell (where the site was the same) by 0.01 eV (0.9%), and more held layers by 0.04 eV (2.9%), where the percentages are of those energies' mean size.", "method": "Plane-wave PAW DFT in our DFT code. rev-vdW-DF2 made the structures and vibrations, from starts that learned potentials proposed, and r²SCAN+rVV10, optB88-vdW and RPBE are single points on those structures. optB88-vdW is close kin to rev-vdW-DF2, so their agreement shows little, and RPBE has no dispersion, so it binds large fragments too weakly. A star marks what is adsorbed. Each fragment is alone in its cell on a clean face, where a film that grows is crowded and rough. Energies are electronic, with no zero-point energy unless they say so. The slab is Al60Ni30, with its lowest 50 atoms held, in a cell of 1.21 nm² by 25 Å, with a dipole correction. Its k-mesh is 2×2 shifted for structures and 3×3 for energies, which are extrapolated from a Gaussian smearing of 0.2 eV. Each energy had a search for lower electronic states. rev-vdW-DF2's also tested for a magnet, and the other methods have spin only where it found one. Wavenumbers are with the slab held still, so by the reduced mass the stretch of a bond to one of its atoms is too low, by up to about half where that atom is much the lighter. Reactants and products are each at their lowest found, and apart, from runs that aren't among those timed here. Atoms count as bonded within 1.22 times the sum of their covalent radii plus 0.1 Å, and hollows of different stacking aren't told apart.", "search": "The learned potential PET-MAD began 18 scans and 40 guesses with the bonds half made, and refined the lowest, which it also tried at 24 other places. Another learned potential climbed from 32 copies of the lowest tops. DFT tried 2 of the lowest paths, and a lower one may exist. Moves between sites and conformers are taken to be faster than the step. One calculator jumped between all these structures, which is the likely cause of any warning on its trajectory's energy.", "known_errors": ["Against 15 barriers of small molecules on Ru, Rh, Ir and NiAl, derived from measurements (three are those of functionals that match molecular beams, one of them RPBE), the mean absolute error was 0.41 eV (46% of the mean size) in rev-vdW-DF2, 0.50 (55%) in r²SCAN+rVV10, 0.35 (39%) in optB88-vdW and 0.16 (18%) in RPBE. On average rev-vdW-DF2 put the 7 from the gas 0.56 eV (77%) too low, the 5 splittings on the surface 0.29 eV (31%) too low and the 3 recombinations 0.28 eV (22%) too high. In rev-vdW-DF2, 29 differences between them of over 0.2 eV (0.87 on average) were 58% off, and 86% had the right sign. So rev-vdW-DF2 missed our pass mark (0.2 eV and 25%, with differences under 50% off and 85% right in sign). RPBE met it. Trends between faces are barely tested. No measured case had a halogen, a precursor or a large ligand, or was on Mo or a silicide.", "A random 162 steps were searched again on PET-MAD alone, about three times as hard and from another seed. In rev-vdW-DF2 its top was over 0.1 eV lower (about 14% of a typical barrier) in 24, and that much higher in 11. Only 10 of the lower ones were converged saddles that lead to the products, and those were at most 0.5 eV lower.", "As a test of the program alone, VASP made r²SCAN+rVV10 single points on the same structures for 1099 steps of smaller fragments without spin. Its barriers differed from our DFT code's by a mean 0.004 eV (0.6% of their mean size), and by at most 0.03."], "outcome": "The top is a saddle that was converged on DFT's forces, with a negative curvature along its mode. DFT relaxations from its two sides gave the structures before and after it. Those could stop at 0.05 eV/Å, so either may be a shelf and no true minimum.", "top_above_the_reactants_eV": {"rev-vdW-DF2": 0.51, "r²SCAN+rVV10": 0.48, "optB88-vdW": 0.51, "RPBE": 0.55, "range": "0.07 eV, 14% of their mean size (0.03 eV without RPBE)"}, "reaction_energy_eV": {"rev-vdW-DF2": -0.33, "r²SCAN+rVV10": -0.33, "optB88-vdW": -0.39, "RPBE": -0.29, "range": "0.10 eV, 30% of their mean size (0.06 eV without RPBE)", "signs": "agree"}, "rates": {"about": "By transition-state theory, at kT/h over the highest in free energy of the top and the two sides, with no tunnelling, diffusion or count of equivalent paths. Where two fragments meet, a constant is per site, and is to be multiplied by both coverages. The adsorbate's atoms vibrate harmonically on a rigid slab, with imaginary modes and those under 50 cm⁻¹ raised to that, which understates the entropy of what is loosely bound.", "°C": [200, 300, 400], "forward": {"rev-vdW-DF2_zero_point_change_to_the_top_eV": -0.13, "rev-vdW-DF2_prefactor_over_the_top_at_300_°C_per_s": "6.3e+12", "log10_rate_constant_per_s": {"rev-vdW-DF2": [8.6, 9.4, 9.9], "r²SCAN+rVV10": [8.9, 9.7, 10.2], "optB88-vdW": [8.6, 9.4, 10.0], "RPBE": [8.2, 9.0, 9.7], "range": [0.7, 0.7, 0.5], "range_without_RPBE": [0.3, 0.3, 0.3]}}, "backward": {"rev-vdW-DF2_zero_point_change_to_the_top_eV": 0.01, "rev-vdW-DF2_prefactor_over_the_top_at_300_°C_per_s": "6.7e+12", "log10_rate_constant_per_s": {"rev-vdW-DF2": [3.7, 5.3, 6.4], "r²SCAN+rVV10": [4.1, 5.6, 6.7], "optB88-vdW": [3.1, 4.8, 6.0], "RPBE": [3.7, 5.3, 6.4], "range": [1.0, 0.8, 0.7], "range_without_RPBE": [1.0, 0.8, 0.7]}}}, "in_rev-vdW-DF2": {"apart": {"CH3CHCH*": "C to 2 Al; C to 1 Al", "CH3CCH*": "C to 2 Al (×2)", "H*": "H to 1 Al"}, "along_the_path": {"before": {"eV_against_the_top_on_the_structures_mesh": -0.42, "parting_C3–H4_Å": 1.16, "bonded": "C to 2 Al (×2); H to 1 Al"}, "top": {"eV_against_the_top_on_the_structures_mesh": 0.0, "parting_C3–H4_Å": 1.75, "bonded": "C to 2 Al (×2); H to 1 Al"}, "after": {"eV_against_the_top_on_the_structures_mesh": -0.28, "parting_C3–H4_Å": 2.99, "bonded": "C to 2 Al (×2); H to 1 Al"}}, "at_the_top": {"bonds_to_the_slab_Å": {"C1–Al(s)": [2.01, 2.07], "C3–Al(s)": [2.07, 2.51], "H4–Al(s)": [1.65]}, "own_bonds_Å": {"C1–H2": 1.11, "C1–C3": 1.43, "C3–C5": 1.51, "C5–H6": 1.1, "C5–H7": 1.1, "C5–H8": 1.1}, "bader_charge_e": -2.33, "bader_charges_e": {"C1": -1.19, "H2": -0.0, "C3": -0.65, "H4": -0.54, "C5": 0.03, "H6": 0.01, "H7": 0.01, "H8": 0.0}, "work_function_eV": {"clean": 3.87, "with_it": 3.76}, "largest_move_of_a_slab_atom_Å": 0.41, "wavenumbers_cm-1": "688i 120 163 237 243 291 395 473 560 703 779 915 975 1017 1161 1231 1337 1412 1425 1660 2882 2904 2963 2991", "structure_Å": "C1 0.00 0.00 1.46; H2 -0.62 0.03 2.38; C3 1.42 0.04 1.63; H4 1.88 1.72 1.78; C5 2.00 -0.23 3.01; H6 1.94 -1.31 3.19; H7 1.43 0.28 3.80; H8 3.06 0.06 3.08; Al(s) -0.91 1.20 0.04; Al(s) -0.30 -1.43 0.07; Al(s) 2.50 -0.71 0.03; Al(s) 1.89 2.02 0.16"}}, "run_times": ["a search for a fragment's poses with the learned potential PET-MAD (98 atoms): 707 s on 16 vCPUs (Intel Xeon).", "a search for a step's saddles with the learned potential PET-MAD (98 atoms): 547 s on 16 vCPUs (AMD EPYC).", "rev-vdW-DF2 search for a saddle and its ends in our DFT code, with the learned potential PET-MAD choosing the steps (98 atoms): 407 s on 16 vCPUs (AMD EPYC).", "rev-vdW-DF2 relaxation of a slab in our DFT code (90 atoms): 31 s on 16 vCPUs (AMD EPYC).", "rev-vdW-DF2 single point on a slab in our DFT code, with a search for lower electronic states, 3 runs (90 to 98 atoms): 43 to 1,197 s each on 16 vCPUs (Intel Xeon).", "r²SCAN+rVV10 single point on a slab in our DFT code, with a search for lower electronic states, 2 runs (90 to 98 atoms): 135 to 430 s each on 16 vCPUs (AMD EPYC, Intel Xeon).", "optB88-vdW single point on a slab in our DFT code, with a search for lower electronic states, 2 runs (90 to 98 atoms): 32 to 63 s each on 16 vCPUs (AMD EPYC, Intel Xeon).", "RPBE single point on a slab in our DFT code, with a search for lower electronic states, 2 runs (90 to 98 atoms): 42 to 92 s each on 16 vCPUs (AMD EPYC, Intel Xeon).", "searches for saddles and their ends with a learned potential, and not DFT (98 atoms): 6 s on one shared H100.", "rev-vdW-DF2 force constants of an adsorbate by finite differences in our DFT code, 2 runs (98 atoms): 404 to 486 s each on 16 vCPUs (AMD EPYC, Intel Xeon)."]}